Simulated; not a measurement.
{"material": "amorphous SiO₂/largely crystalline HfO₂ with an oxide layer of 75% Lu and 25% Ga", "family": "dipole layers between amorphous silica and largely crystalline hafnia", "design": {"dopant": "Ga", "codopant": "Lu", "share": 75}, "added_cations_1e14_per_cm2": {"Ga": 1.81, "Lu": 5.44}, "method": "Learned potentials made this structure. NEP89 quenched the two films, and PET-MAD relaxed them, and then, with every mass set to 25 u, melted the middle of the stack at 5000 K, held it at 3200 K for 4.5 ps, cooled it to 1400 K in 9 ps and then to 100 K, and relaxed it. r²SCAN at 500 eV (PAW, Γ point, dipole correction) then relaxed it for up to 12 steps, towards 0.12 eV/Å. Atoms tagged 0 stayed where the potentials put them, and those tagged 2 moved as one body. The undoped stacks' and crystalline oxides' values were calculated beforehand in the DFT code, with the same PAW files. A threshold shift is the vacuum step of a blank, which is the same stack with a layer of HfO₂, less this stack's.", "check_against_measurements": "This method missed its check: for six elements, differences between mean shifts were 0.32 V off, where 0.25 was allowed and predicting no change gives 0.44. That supports a large change's direction, and not its size. The other quantities are unchecked. No measured shift was compared for Ga. No measured shift was compared for Lu.", "limits": "There is no silicon channel, gate metal or fixed charge, and the layer was put at the interface by hand. The potentials have no explicit long-range electrostatics. PET-MAD's energies favour large dipoles more than r²SCAN's do, so it probably exaggerates differences between layers. The slab's free faces can set its gap. The melt's height is fixed by an assumed volume for each oxide, which the added thickness mostly repeats.", "note": "This is one small glass. Its step scatters from glass to glass by 0.6 to 1.2 V, depending on the layer, so only the mean of many is a prediction. A state's shares are as the DFT code divides it among the atoms, and another division would give other shares.", "zero_of_the_shifts": "The blank only adds HfO₂ to HfO₂, which should shift nothing, yet its vacuum step lies 0.26 ± 0.05 V from that of the stack with no layer, for an unknown cause. So the zero of these shifts is unsure by about that much, and those from the blank were mostly more negative than the measured ones. This layer's mean shift is negative from the blank and positive from the stack with no layer, so the calculation doesn't show which way it moves a threshold.", "threshold_shift_of_all_cells_V": {"mean": -0.138, "standard_error": 0.07, "cells": 128, "mean_from_the_stack_with_no_layer": 0.127}, "r2SCAN": {"vacuum_step_hafnia_less_silica_eV": -2.101, "slab_gap_eV": 4.049, "highest_filled_state_shares": {"Si": 0.04, "O": 0.85, "Hf": 0.01, "Ga": 0.0, "Lu": 0.11}, "lowest_empty_state_shares": {"Si": 0.02, "O": 0.54, "Hf": 0.17, "Ga": 0.2, "Lu": 0.07}, "threshold_shift_V": -0.204, "largest_force_left_eV_per_angstrom": 0.046, "dopants": {"Ga": {"effective_coordination_number": 3.95, "oxygen_bond_angstrom": 1.848, "share_of_its_oxygens_on_Si": 0.14, "share_of_its_oxygens_on_Hf": 0.71}, "Lu": {"effective_coordination_number": 5.57, "oxygen_bond_angstrom": 2.236, "share_of_its_oxygens_on_Si": 0.52, "share_of_its_oxygens_on_Hf": 0.63}}, "Si_O_Si_bridges": 41, "oxygens_on_one_Si": 14, "O_O_bonds": 0}, "structure_from_the_learned_potentials": {"cell_angstrom": [10.5, 10.5, 29.0], "elements": "Si O Si Si Si O O Si O O Si O O O O O Si O Si O O O O Si O Si Si O O O O Si O O O Si Si Si O O O Si Si Si Si O Si O O O O O O Si O O Si O O O O O O O O O Si O O Si O O Hf Hf O O O O Hf O Hf O O O O O O O Hf O O O O Hf Hf O O O Hf Hf O O Hf Hf O O O Hf O O O O O O O Hf Hf O Hf O O O O O O O O Hf O Hf O Hf Hf O O Hf O Hf O Hf O Hf Hf O Ga O Lu O O O O Lu Lu O Lu Lu O Lu O O Ga O O O", "tags": "00010100000110000111010101100011010000111011011010101100001101001110101121222121112211121121222212212221221122112221221111221112121121122122111111111111111111111111", "positions_angstrom": [[4.517, 4.554, 6.247], [3.075, 4.313, 6.94], [4.161, 9.939, 6.264], [5.851, 7.26, 10.894], [8.043, 7.101, 6.329], [4.29, 0.728, 10.281], [4.951, 3.144, 5.59], [3.866, 0.668, 8.745], [1.1, 3.578, 8.607], [8.564, 9.489, 8.695], [5.426, 1.963, 6.607], [1.93, 2.045, 14.701], [5.043, 0.473, 15.361], [9.339, 2.092, 8.335], [1.422, 2.11, 6.499], [8.844, 5.83, 5.733], [1.598, 0.598, 7.08], [5.425, 8.565, 14.234], [4.169, 1.55, 11.679], [6.954, 8.413, 10.525], [9.036, 8.365, 6.391], [3.112, 5.735, 11.307], [6.899, 2.22, 7.173], [10.088, 5.334, 14.648], [2.257, 0.732, 8.558], [3.05, 7.355, 11.551], [8.413, 9.006, 10.212], [7.51, 6.721, 7.827], [4.508, 1.939, 7.961], [8.569, 0.456, 6.438], [0.272, 0.625, 12.95], [0.194, 7.593, 11.417], [5.689, 4.797, 7.354], [3.677, 4.588, 13.611], [2.621, 10.382, 6.044], [6.006, 6.187, 8.126], [9.541, 4.578, 6.448], [8.461, 1.982, 6.954], [0.157, 6.015, 11.585], [5.822, 6.139, 9.704], [9.578, 7.894, 10.32], [9.264, 9.726, 7.228], [3.076, 4.322, 12.114], [1.76, 0.833, 13.614], [1.624, 3.633, 7.054], [2.853, 0.948, 12.435], [9.609, 10.014, 12.756], [5.227, 0.574, 5.792], [4.371, 7.998, 10.887], [0.638, 4.596, 6.189], [1.499, 3.863, 12.234], [5.017, 7.252, 7.405], [1.688, 7.994, 10.939], [5.24, 9.357, 15.593], [9.304, 4.631, 8.082], [4.519, 5.859, 5.256], [5.155, 7.275, 5.778], [0.322, 10.137, 7.273], [5.527, 4.776, 18.045], [5.521, 1.408, 12.519], [6.736, 7.377, 5.395], [6.083, 6.511, 12.268], [4.384, 8.617, 5.357], [4.37, 9.854, 7.903], [8.901, 6.4, 15.097], [9.871, 3.672, 10.593], [0.022, 4.447, 11.895], [8.979, 3.137, 5.932], [6.207, 5.537, 15.507], [10.008, 3.449, 8.967], [3.857, 3.133, 11.36], [10.305, 8.497, 12.764], [3.665, 2.733, 22.224], [1.897, 6.176, 19.521], [8.908, 1.322, 21.739], [3.667, 1.361, 23.698], [1.918, 3.851, 21.922], [2.004, 7.625, 18.167], [0.166, 2.737, 22.22], [8.544, 4.804, 17.722], [5.398, 0.975, 19.683], [0.935, 6.232, 14.411], [5.414, 1.323, 21.738], [3.663, 6.621, 23.669], [3.27, 6.471, 15.592], [10.46, 7.722, 19.827], [6.762, 9.155, 16.258], [1.92, 9.108, 21.91], [5.417, 6.232, 19.628], [0.087, 4.322, 15.83], [7.166, 4.182, 23.743], [3.92, 3.344, 16.232], [3.662, 4.179, 23.744], [0.168, 7.991, 22.19], [5.414, 5.329, 23.308], [8.914, 3.848, 21.928], [5.33, 10.115, 18.17], [3.671, 9.417, 23.728], [8.918, 0.067, 23.316], [3.7, 8.871, 18.479], [5.413, 3.849, 21.932], [0.168, 4.182, 23.737], [7.168, 7.988, 22.194], [3.73, 3.657, 18.365], [0.165, 6.621, 23.662], [5.411, 6.576, 21.716], [7.206, 5.104, 19.92], [8.829, 6.302, 19.523], [5.423, 9.106, 21.913], [1.918, 6.581, 21.712], [0.222, 10.415, 19.68], [3.685, 7.63, 20.106], [7.163, 1.363, 23.7], [0.17, 9.419, 23.728], [0.167, 1.362, 23.689], [0.394, 8.976, 18.207], [3.67, 7.989, 22.192], [7.163, 6.622, 23.671], [7.134, 3.518, 18.565], [7.258, 10.429, 19.75], [5.384, 7.597, 18.182], [3.601, 10.39, 19.918], [8.91, 6.578, 21.713], [7.172, 9.418, 23.734], [7.166, 2.384, 20.18], [0.055, 5.204, 19.492], [8.991, 9.726, 17.77], [1.917, 5.329, 23.301], [8.234, 7.285, 17.626], [7.163, 2.735, 22.225], [0.23, 2.425, 20.014], [7.037, 8.952, 18.349], [8.915, 5.329, 23.303], [3.665, 5.138, 19.805], [7.22, 7.694, 20.037], [5.42, 0.067, 23.317], [1.921, 1.325, 21.737], [9.007, 1.013, 19.639], [8.918, 9.106, 21.911], [1.921, 0.067, 23.314], [3.788, 8.997, 16.318], [1.929, 1.107, 19.603], [2.095, 7.919, 14.991], [5.475, 2.303, 18.184], [7.731, 5.878, 16.455], [2.131, 2.245, 17.898], [4.939, 6.543, 13.996], [6.883, 2.735, 15.23], [3.01, 7.612, 13.162], [8.793, 10.148, 11.348], [9.687, 4.445, 13.312], [8.844, 8.651, 15.669], [2.306, 4.569, 15.36], [8.567, 10.119, 14.022], [0.098, 3.663, 17.976], [3.015, 0.926, 16.182], [2.042, 10.206, 17.901], [6.683, 1.027, 14.119], [2.106, 10.049, 14.587], [2.076, 4.828, 17.844], [5.579, 3.807, 15.689], [3.652, 2.443, 20.058], [0.395, 8.477, 16.161], [8.802, 2.281, 18.134]]}, "structure_after_r2SCAN": {"cell_angstrom": [10.5, 10.5, 29.0], "elements": "Si O Si Si Si O O Si O O Si O O O O O Si O Si O O O O Si O Si Si O O O O Si O O O Si Si Si O O O Si Si Si Si O Si O O O O O O Si O O Si O O O O O O O O O Si O O Si O O Hf Hf O O O O Hf O Hf O O O O O O O Hf O O O O Hf Hf O O O Hf Hf O O Hf Hf O O O Hf O O O O O O O Hf Hf O Hf O O O O O O O O Hf O Hf O Hf Hf O O Hf O Hf O Hf O Hf Hf O Ga O Lu O O O O Lu Lu O Lu Lu O Lu O O Ga O O O", "tags": "00010100000110000111010101100011010000111011011010101100001101001110101121222121112211121121222212212221221122112221221111221112121121122122111111111111111111111111", "positions_angstrom": [[4.517, 4.554, 6.247], [3.075, 4.313, 6.94], [4.161, 9.939, 6.264], [5.899, 7.087, 10.908], [8.043, 7.101, 6.329], [4.384, 0.57, 10.261], [4.951, 3.144, 5.59], [3.866, 0.668, 8.745], [1.1, 3.578, 8.607], [8.564, 9.489, 8.695], [5.426, 1.963, 6.607], [1.949, 1.603, 14.673], [5.205, -0.065, 15.336], [9.339, 2.092, 8.335], [1.422, 2.11, 6.499], [8.844, 5.83, 5.733], [1.598, 0.598, 7.08], [5.48, 8.095, 14.051], [4.205, 1.34, 11.681], [6.988, 8.252, 10.522], [9.036, 8.365, 6.391], [3.124, 5.491, 11.172], [6.899, 2.22, 7.173], [10.146, 4.901, 14.559], [2.257, 0.732, 8.558], [3.067, 7.09, 11.534], [8.426, 8.878, 10.168], [7.51, 6.721, 7.827], [4.508, 1.939, 7.961], [8.569, 0.456, 6.438], [0.302, 0.321, 12.89], [0.168, 7.401, 11.395], [5.689, 4.797, 7.354], [3.67, 4.24, 13.46], [2.621, 10.382, 6.044], [6.006, 6.187, 8.126], [9.541, 4.578, 6.448], [8.461, 1.982, 6.954], [0.092, 5.828, 11.583], [5.813, 6.031, 9.681], [9.629, 7.791, 10.247], [9.264, 9.726, 7.228], [3.062, 4.071, 11.966], [1.799, 0.44, 13.542], [1.624, 3.633, 7.054], [2.891, 0.661, 12.379], [9.574, 9.788, 12.738], [5.227, 0.574, 5.792], [4.403, 7.79, 10.97], [0.638, 4.596, 6.189], [1.485, 3.641, 12.103], [5.017, 7.252, 7.405], [1.693, 7.786, 11.008], [5.348, 8.802, 15.447], [9.304, 4.631, 8.082], [4.519, 5.859, 5.256], [5.155, 7.275, 5.778], [0.322, 10.137, 7.273], [5.487, 4.02, 17.767], [5.492, 1.289, 12.659], [6.736, 7.377, 5.395], [6.208, 6.22, 12.196], [4.384, 8.617, 5.357], [4.37, 9.854, 7.903], [8.952, 5.95, 14.985], [9.8, 3.536, 10.566], [0.011, 4.247, 11.833], [8.979, 3.137, 5.932], [6.308, 5.075, 15.344], [10.008, 3.449, 8.967], [3.843, 2.875, 11.235], [10.181, 8.233, 12.769], [3.658, 1.851, 22.016], [1.888, 5.414, 19.304], [8.901, 0.44, 21.531], [3.66, 0.479, 23.491], [1.911, 2.969, 21.714], [2.001, 6.872, 17.928], [0.159, 1.854, 22.012], [8.571, 4.065, 17.509], [5.403, 0.179, 19.491], [0.997, 5.763, 14.331], [5.407, 0.44, 21.53], [3.656, 5.739, 23.462], [3.343, 5.913, 15.526], [10.522, 6.869, 19.66], [6.82, 8.422, 16.139], [1.913, 8.226, 21.702], [5.435, 5.419, 19.416], [0.098, 3.815, 15.68], [7.159, 3.299, 23.535], [3.899, 2.718, 16.064], [3.655, 3.297, 23.537], [0.162, 7.109, 21.983], [5.407, 4.447, 23.1], [8.907, 2.966, 21.72], [5.371, 9.321, 18.014], [3.664, 8.535, 23.521], [8.911, -0.816, 23.108], [3.714, 8.104, 18.286], [5.406, 2.967, 21.725], [0.161, 3.299, 23.529], [7.161, 7.106, 21.987], [3.676, 2.867, 18.226], [0.158, 5.739, 23.454], [5.404, 5.694, 21.508], [7.182, 4.241, 19.609], [8.829, 5.435, 19.344], [5.416, 8.224, 21.705], [1.911, 5.699, 21.504], [0.231, 9.576, 19.561], [3.662, 6.809, 19.882], [7.156, 0.481, 23.492], [0.163, 8.536, 23.521], [0.16, 0.48, 23.482], [0.385, 8.202, 18.064], [3.663, 7.106, 21.984], [7.156, 5.739, 23.463], [7.161, 2.629, 18.167], [7.256, 9.597, 19.632], [5.404, 6.814, 17.998], [3.606, 9.569, 19.732], [8.903, 5.695, 21.505], [7.165, 8.536, 23.526], [7.179, 1.566, 19.887], [0.066, 4.371, 19.308], [8.991, 9.071, 17.676], [1.91, 4.447, 23.093], [8.376, 6.581, 17.56], [7.156, 1.853, 22.018], [0.21, 1.584, 19.805], [7.066, 8.153, 18.228], [8.908, 4.447, 23.095], [3.676, 4.332, 19.623], [7.2, 6.832, 19.864], [5.414, -0.815, 23.109], [1.914, 0.442, 21.529], [9.004, 0.181, 19.398], [8.911, 8.224, 21.703], [1.914, -0.815, 23.107], [3.86, 8.445, 16.127], [1.913, 0.291, 19.418], [2.183, 7.402, 14.967], [5.361, 1.522, 18.017], [7.85, 5.275, 16.313], [2.105, 1.505, 17.734], [5.009, 6.054, 13.874], [6.896, 2.331, 15.799], [3.049, 7.181, 13.156], [8.775, 9.987, 11.346], [9.673, 4.083, 13.218], [8.882, 8.195, 15.443], [2.331, 4.005, 15.222], [8.553, 9.909, 14.026], [0.112, 2.899, 17.755], [3.089, 0.341, 16.056], [2.036, 9.449, 17.739], [6.73, 0.861, 14.242], [2.14, 9.608, 14.459], [2.074, 4.097, 17.657], [5.518, 3.517, 15.896], [3.61, 1.616, 19.888], [0.395, 7.946, 15.998], [8.854, 1.474, 17.875]]}, "run_times": ["melt and quench of 2 cells with the learned potential PET-MAD, 64 runs (164 atoms): 2,304 to 6,166 s each on 4 vCPUs (AMD EPYC, Intel Xeon).", "r²SCAN relaxation, 128 runs (164 atoms): 111 to 1,505 s each on 16 vCPUs (AMD EPYC, Intel Xeon).", "HSE06 single point, 4 runs (164 atoms): 470 to 1,416 s each on 16 vCPUs (AMD EPYC, Intel Xeon)."]}